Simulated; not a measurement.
{"formula": "FeTiSbO6", "space_group": "P-31c", "property": "refractive index and optical absorption", "method": {"name": "r²SCAN+U by independent particles, moved to HSE06's gap, without excitons, local fields, phonons or spin–orbit coupling", "program": "dft", "known_error": "We have no test on magnets, and in our tests on 54 other crystals with direct gaps over 1.2 eV, it missed the refractive index measured below the gap by 3% on average."}, "notes": ["In a magnet one shift for all transitions is crude, and those within an ion's own shell, which colour many such crystals, are missing. If p, d or f levels of Sb form a band edge, spin–orbit coupling mixes them, which can brighten a weak or forbidden transition, though not one that parity forbids.", "The onsets share the error of HSE06's gap. In our tests on 44 magnetic insulators of 3d metals, HSE06 missed the measured gap, mostly an edge of absorption, by 0.7 eV on average, and was usually too wide.", "The remaining notes are on the crystal's structure and ground state.", "In our tests on oxides, the gap in r²SCAN with a U missed measured ones by 0.5 eV on average, and was about as often too wide as too narrow.", "r²SCAN+U can choose the wrong magnetic order, or give one to a crystal that really has none."], "structure": {"cell": {"a": 5.069, "c": 8.771}, "sites": [["Fe", "2b", 0, 0, 0], ["Ti", "2c", "1/3", "2/3", 0.25], ["Sb", "2d", "2/3", "1/3", 0.25], ["O", "12i", 0.003, 0.3426, 0.1297]], "relaxed_in": "r²SCAN+U (U = 2.5 eV on Fe and 1.4 eV on Ti)", "starting_structure": "a calculated one from the Alexandria database"}, "values": {"refractive_index_at_long_wavelengths": 2.23, "electronic_permittivity": 4.96, "refractive_index_at_589_nm": 2.33, "refractive_index_at_589_nm_by_polarisation": {"across c": 2.36, "along c": 2.27}, "birefringence_at_long_wavelengths": 0.095, "birefringence_at_589_nm": 0.087, "abbe_number": 15, "onset_of_direct_absorption_at_1_per_μm_eV": 3.5, "onset_above_band_gap_eV": 0.13, "onset_of_direct_absorption_at_10_per_μm_eV": 3.6, "direct_absorption_at_589_nm_per_μm": 0, "efficiency_of_an_ideal_solar_cell_0.5_μm_thick_by_direct_absorption_percent": 1.3}, "ground_state": {"method": "r²SCAN+U", "program": "dft", "energy_above_hull_meV_per_atom": 109, "magnetic_order": "antiferromagnetic"}, "notes_on_the_results": {"notes": ["Every transition is moved up by 1.00 eV, which makes the least direct gap 3.40 eV, as in HSE06. The band gap in HSE06 is 3.37 eV, and without phonons nothing is absorbed between the two.", "The transition across r²SCAN+U's least direct gap, at L, is weak: its Kane energy 2|p|²/m is 0.03 eV, as a mean over polarisations (0.04 across c and 0.02 along c). The first transition at that point whose mean Kane energy is 1 eV or more lies 3.04 eV higher.", "The polarisations' onsets lie close together: their spread, from where one reaches 1 per μm to where all do, is 0.03 eV.", "Up to 10 eV, the mean ε₂, smoothed by 0.1 eV, has peaks of 2.7 at 3.7 eV, 6.4 at 5.4 eV and 5.0 at 8.3 eV.", "The remaining notes are on the crystal's structure and ground state.", "Another structure of this formula, one from the Materials Project in space group P4_2nm, lies 102 meV per atom below the crystal."]}, "run_times": {"this_property": ["HSE06 single point with band energies (18 atoms, 48 k-points, bands at 4 k-points, spin-polarised): 49 s on 16 vCPUs (AMD EPYC).", "r²SCAN+U single point with independent-particle optics (18 atoms, 320 k-points, 146 bands, k·p interpolation between the k-points, spin-polarised): 64 s on 16 vCPUs (AMD EPYC).", "r²SCAN+U single point with independent-particle optics (18 atoms, 320 k-points, 1 k-point for the optics, 45 empty bands, spin-polarised): 27 s on 16 vCPUs (AMD EPYC).", "Together these used 37 vCPU-minutes."]}}